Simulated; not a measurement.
{"formula": "Y2Al", "space_group": "Pnma", "property": "a calculation that gave no result", "of": {"calculation": "a search for hops corrected by DFT", "settings": {"ion": "Y", "by": "interstitial", "directions": 3}}, "method": {"name": "a search for hops corrected by DFT, for the crystal as relaxed in r²SCAN", "program": "UPET 0.3.1, and the DFT code"}, "structure": {"cell": {"a": 6.617, "b": 5.105, "c": 9.503}, "sites": [["Y", "4c", 0.0285, 0.25, 0.2068], ["Y", "4c", 0.1867, 0.25, 0.5721], ["Al", "4c", 0.2102, 0.25, 0.8946]], "relaxed_in": "r²SCAN", "starting_structure": "a calculated one from the Materials Project"}, "ground_state": {"method": "r²SCAN", "program": "dft", "energy_above_hull_meV_per_atom": 0, "magnetic_order": "none"}, "notes_on_the_results": {"notes": ["No barrier is given for interstitial Y in all three directions, since one candidate hop's saddle wasn't reached or wasn't sought, and the learned potential's rough energy halfway along it, 0.45 eV in this supercell, leaves open that this hop gives a lower path, once 0.26 eV is allowed for that energy's error. The search ran in the learned potential PET-MAD, in a supercell of 48 atoms that repeats every 11.6 Å, with the crystal's lattice held. The interstitial is neutral, since the crystal is a metal. As the potential relaxes it in this supercell, without DFT, the interstitial can rest in several forms. Form A is at (0.01, 0.75, 0.08), with 1 Al at 2.71 Å and 4 Y at 2.76 to 3.06 Å (1 atom of Al has moved 1.3 Å). Form B, which is 0.19 eV higher, is a pair of Y atoms 2.69 Å apart that share one Y1 site. Form C, which is 0.41 eV higher, is at (0.03, 0.58, 0.39), with 3 Y at 2.61 to 2.97 Å and 2 Al at 2.70 to 3.07 Å. In r²SCAN, form A is the lowest, and form B is 0.23 eV higher and form C is 0.42 eV higher. Energies are counted from the interstitial's lowest form, and the potential's values, in the same supercell, are in brackets. Those values, all of the potential's other figures below and the lengths of the hops come from structures that the potential relaxed and DFT didn't. The interstitial's hops calculated in r²SCAN are one from form A to form C, in which 2 atoms move together, by 2.83 and 2.41 Å, with its saddle at 0.43 eV (0.43); one from form A to form C, in which 2 atoms move together, by 2.67 and 2.04 Å, at 0.43 eV (0.45); one from form B to form C, in which 2 atoms move together, by 1.70 and 1.14 Å, at 0.43 eV (0.43); one from form A to form A, of 2.97 Å, at 0.46 eV (0.42); one from form C to form C, of 3.36 Å, at 0.48 eV (0.44); one from form B to form C, in which 2 atoms move together, by 2.51 and 1.14 Å, at 0.48 eV (0.44). The potential's own energies, on structures that it relaxed and DFT didn't, give 0.45 eV in this supercell. Taken as they stand, DFT's give a path in all three directions at 0.46 eV. That figure is at best an upper limit, and doesn't count as a value. Within one search, any second potential only recalculates the energies, with no atom moved, and its figures aren't given here."]}, "run_times": {"this_calculation": ["The learned potential PET-MAD, relaxations and nudged elastic bands for an interstitial's hops, then single points of the smaller cell in PET-OMat (49 atoms, at least 12 paths, minima and saddles relaxed again with 289 atoms): 21 min on 16 vCPUs (AMD EPYC).", "The learned potential PET-MAD, finite-difference Hessian to precondition DFT's steps, 9 runs (49 atoms): 35 to 40 s each on 4 vCPUs (AMD EPYC), summing to 5.5 min.", "r²SCAN single point, 28 runs (49 atoms, 45 k-points): 47 s to 3.1 min each on 16 vCPUs, summing to 47 min.", "Together these used 19 vCPU-hours."]}}